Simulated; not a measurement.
{"film": "amorphous In–Ga–Zn oxide (In:Ga:Zn = 4:2:3)", "defect": "an oxygen vacancy", "method": "Plane-wave PAW DFT in VASP 6.6.1, with the potentials In_d, Ga_d_GW, Zn, O and H, at 450 eV, in a periodic amorphous cell of about 72 metal atoms, made self-consistent at the one k-point (¼, ¼, ¼). Each run begins with a rough one in PBEsol, which in a charged cell gives a BRMIX warning, as it starts from neutral atoms. Every run is a single point at a structure that r²SCAN relaxed in our DFT code, in a cell that a learned potential had quenched. A defect's structure is a minimum from a search about one site. It needn't be the lowest there, nor its charge the stable one. The cell has one defect for about 100 O, and a uniform background cancels any charge. Its O are matched to the perfect film's by the least movement, which also names any vacant site, and a distance from the defect is from the nearest of that site and its H. r²SCAN and LAK are meta-GGAs, and HSE06 is a screened hybrid. A quadrupole coupling, as NMR sees it, is C_Q = eQV_zz/h, where V_zz is the largest principal value in size of the electric field gradient at the nucleus, with the atoms at rest and no spin. η is that tensor's asymmetry, from 0 to 1, and near 1 the sign of C_Q means little. Q is 2.85783 for ²H, −25.58 for ¹⁷O, 772 for ¹¹⁵In, 107 for ⁷¹Ga and 122 for ⁶⁷Zn, in mb (Pyykkö, Mol. Phys. 116, 1328, 2018), the last good to 8%. The cores are frozen, so their polarisation is left out. The atoms described are any H, any hydroxyl's O, the nearest metal to any H on metal and, where electrons are trapped, the nearby metal or pair of metals whose spheres gain most s electrons in r²SCAN. Beside an H, those must also match the metals that hold the electrons in our DFT code. If that leaves no O or no metal, the most changed one is added, which is that within 4 Å whose 1s level the defect moves most, up or down. In, Ga and Zn count as bonded to O within 2.65, 2.35 and 2.5 Å, and to H within 2.45, 2.2 and 2.25, and H to O within 1.3.", "film's_making": "The film is modelled by 6 cubic, periodic and stoichiometric cells of 168 atoms, with no surface and no hydrogen of their own. A learned potential cooled each from a melt, at 10 K/ps from 1,900 to 700 K, at no pressure. 2 more of this film's cells were dropped for beginning to crystallise. r²SCAN relaxed the cells to zero pressure, though a cube keeps a shear stress of about 1 GPa, and aged them: it put a vacancy (neutral, and +2) or a proton at each O, or a hydride beside each metal atom, relaxed, undid that and relaxed again, and kept any form that was over 0.04 eV lower with no O–O or metal–metal bond. A wider search can still find lower ones. A sputtered or ALD film isn't made so, and its structure may differ.", "known_errors": "Against PySCF's r²SCAN with all electrons in 11 small molecules, the gradients at In, Ga and Zn were on average 10 to 12% too small with the usual potentials, and 2 to 4% with semicore ones, which free the next s and p shells. With either they were about 4% too small at O, and 3% too large at H. In four cells of amorphous InGaZnO₄, semicore potentials raised In's by 10%, Ga's by 9% and Zn's by 4%. No value here is corrected for that. In five defects' cells with the usual potentials, a cutoff of 600 eV or four k-points moved an element's in r²SCAN by under 1% on average. No larger cell was tried, and no second code has repeated a film.", "lab_check": "Against seven measured couplings of Zn, Ga and O in crystalline oxides and hydroxides, r²SCAN's median miss was 20%, which misses our bar of 15%, LAK's 20% and HSE06's 18%. r²SCAN's were 20 to 26% too small at three Ga, 43% at the one Zn, and up to 17% too large at three O. With semicore potentials, which we tried afterwards, its median miss was 18%. We found none at In or H, or in a film.", "series": "Quadrupole couplings: oxygen vacancies in amorphous In–Ga–Zn oxide (In:Ga:Zn = 4:2:3)", "cell": {"name": "cell 3, site 149", "atoms_with_no_defect": "In32 Ga16 Zn24 O96", "side_Å": 13.0, "film's_density_g/cm³": 6.04}, "charge": "0", "metals_about_the_vacant_site_in_the_perfect_film": "In3Zn", "atoms_within_4_Å_of_the_defect_or_described_below,_by_their_numbers_in_this_cell,_xyz_in_Å": "the vacant site: 0.00 0.00 0.00; Zn 69: -1.01 -1.46 0.00; In 17: 0.16 -0.15 -2.07; O 140: 1.29 1.86 0.89; In 3: -0.58 2.48 0.27; O 151: 0.50 2.03 -1.61; In 19: 1.76 0.23 2.04; O 108: -1.17 -1.92 1.89; Ga 37: 2.19 2.04 -0.75; O 137: 1.81 -1.87 1.82; O 157: 2.90 0.46 -1.28; O 158: -2.45 2.07 -0.59; O 92: -0.07 0.70 3.21; O 121: -3.11 -1.07 -0.12; Zn 55: -2.92 0.32 -1.54; Zn 60: -1.66 -0.37 2.94; O 126: -1.04 -3.24 -0.85; O 165: -1.85 -0.20 -3.06; O 97: 1.15 -2.02 -3.01; O 103: -3.19 0.55 2.26", "about_this_form": ["In r²SCAN this form's highest filled level lies 0.3 to 0.7 eV under the conduction edge. ", "The perfect film here is a lower form of the cell, to which the search for this defect led."], "nuclei": [{"nucleus": "¹⁷O of atom 140", "is": "the most changed O within 4 Å", "neighbours_(and_how_many_O_each_metal_has)": "Ga at 1.88 Å (4 O), In at 2.05 Å (5 O), In at 2.06 Å (5 O)", "from_the_defect_Å": 2.43, "in_the_perfect_film": "Ga at 1.86 Å (4 O), In at 2.10 Å (6 O), In at 2.11 Å (6 O)", "moved_from_there_Å": 0.34, "in_the_perfect_film_in_r²SCAN": {"C_Q_MHz": 3.48, "η": 0.55}, "C_Q_MHz": {"r²SCAN": 5.08, "LAK": 4.71, "HSE06": 5.31}, "η": {"r²SCAN": 0.16, "LAK": 0.15, "HSE06": 0.18}}, {"nucleus": "¹¹⁵In of atom 17", "is": "a metal with a share of the trapped electrons", "neighbours": "O at 2.24, 2.24, 2.26 and 2.32 Å; nearest metal Zn at 2.72 Å", "from_the_defect_Å": 2.08, "in_the_perfect_film": "O at 2.16, 2.18, 2.18, 2.19, 2.23 and 2.47 Å; nearest metal Ga at 3.10 Å", "moved_from_there_Å": 0.35, "s_electrons_gained_in_r²SCAN": 0.16, "in_the_perfect_film_in_r²SCAN": {"C_Q_MHz": -122, "η": 0.84}, "C_Q_MHz": {"r²SCAN": -276, "LAK": -288, "HSE06": -297}, "η": {"r²SCAN": 0.45, "LAK": 0.42, "HSE06": 0.43}}, {"nucleus": "⁶⁷Zn of atom 69", "is": "a metal with a share of the trapped electrons", "neighbours": "O at 1.95, 1.98 and 2.13 Å; nearest metal In at 2.72 Å", "from_the_defect_Å": 1.77, "in_the_perfect_film": "O at 1.92, 1.93, 1.95 and 2.07 Å; nearest metal Zn at 3.04 Å", "moved_from_there_Å": 0.24, "s_electrons_gained_in_r²SCAN": 0.05, "in_the_perfect_film_in_r²SCAN": {"C_Q_MHz": 17.1, "η": 0.64}, "C_Q_MHz": {"r²SCAN": 17.6, "LAK": 18.4, "HSE06": 18.5}, "η": {"r²SCAN": 0.69, "LAK": 0.69, "HSE06": 0.71}}], "other_atoms_within_4_Å": {"columns": "the atom (and its neighbours), its distance from the defect in Å, C_Q in MHz in the perfect film in r²SCAN, the same here in r²SCAN, LAK and HSE06, and η here in r²SCAN", "rows": ["In 3 (5 O, was 6 O) 2.56 238 -203 -200 -214 0.88", "O 151 (In3Ga) 2.64 1.72 1.58 1.53 1.72 0.62", "In 19 (5 O, was 6 O) 2.70 216 -176 -175 -186 0.84", "O 108 (In2Zn2) 2.93 -1.00 -1.37 -1.30 1.38 0.93", "Ga 37 (4 O) 3.09 19.2 21.5 21.5 22.1 0.37", "O 137 (In3) 3.18 4.92 5.22 4.83 5.52 0.58", "O 157 (Ga2Zn, was InGa2Zn) 3.20 1.76 -2.39 -2.22 -2.56 0.48", "O 158 (In2GaZn) 3.26 -2.77 -2.89 -2.78 -3.02 0.59", "O 92 (In3Zn) 3.29 -2.25 -2.45 -2.29 -2.61 0.87", "O 121 (InGaZn2) 3.29 -3.84 -3.99 -3.89 -4.06 0.79", "Zn 55 (4 O) 3.32 -18.8 -15.1 -15.3 -15.7 0.57", "Zn 60 (4 O) 3.40 25.7 23.6 24.1 24.2 0.23", "O 126 (In2Zn) 3.51 2.86 2.20 1.99 2.42 0.72", "O 165 (In3Zn, was In2Zn) 3.58 3.80 -2.12 -2.03 -2.23 0.15", "O 97 (In2GaZn) 3.81 -0.71 1.51 1.50 1.64 0.49", "O 103 (InGaZn) 3.95 4.20 4.39 4.01 4.62 0.31"]}, "run_times": ["r²SCAN ground state, with core levels and field gradients, in VASP, 2 runs (167 to 168 atoms): 714 to 880 s each on 16 vCPUs (AMD EPYC).", "LAK ground state, with core levels and field gradients, in VASP (167 atoms): 790 s on 16 vCPUs (AMD EPYC).", "HSE06 ground state, with core levels and field gradients, in VASP (167 atoms): 3,792 s on 16 vCPUs (AMD EPYC)."]}